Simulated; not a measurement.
{"formula": "MoS2", "space_group": "P6_3/mmc", "property": "thermal expansion", "method": {"name": "the quasi-harmonic approximation to first order (Grüneisen's relation), by finite displacements in r²SCAN+rVV10", "program": "The DFT code for the forces and stresses, with our own scripts for the phonons and their sums", "known_error": "In our test of r²SCAN+rVV10 on four simple layered crystals, none of them a halide, a metal or a magnet, the mean coefficient was up to 15% from the measured one, and an axis's up to a third."}, "notes": ["The phonons are frozen waves at the 4 distinct wavevectors of a superlattice 12.4 Å across, in supercells of up to 24 atoms, with the crystal pulled and pushed by up to 0.8%. The modes that bend and part the layers lie in a small part of the zone, so our own scripts interpolate the force constants to a dense mesh, leaving out the long-range field of any polar mode.", "The modes and the stiffness are kept as at 0 K, so above 300 K a real crystal's coefficient usually rises further than these do.", "The full quasi-harmonic approximation, which lets the crystal soften as it swells and here, as a simplification, takes each frequency as a straight line in the strain, tends to overshoot in insulators.", "The listed modes are at the volume of 0 K, and their Grüneisen parameters are for pressure from all sides. A single mode's is less sure than a group's, above all at a low frequency.", "Left out are defects, melting and other changes of phase, and any anharmonicity beyond the modes' shift with strain.", "A mean coefficient is over the directions, and at one temperature unless a range is named. The bulk moduli are Reuss's bound. Those at 0 and 300 K are the static lattice's at those temperatures' volumes, so they have only the softening that comes from swelling. The modes are grouped by frequency, and their Grüneisen parameters are weighted by heat capacity. Those, the thermal pressures and any compliances are at the volume of 0 K with zero-point motion, and the mean coefficient is the thermal pressure over three times the modulus there.", "Wavevectors q are in the reciprocal axes of the conventional cell."], "caution": "The crystal's structure or ground state is in some doubt; see the notes after the results.", "values": {"mean_linear_expansion_at_300_K_1e-6_per_K": 7.4, "expansion_by_axis_at_300_K_1e-6_per_K": {"a": 6.1, "b": 6.1, "c": 9.9}, "thermal_pressure_by_axis_at_300_K_MPa_per_K": {"a": 1.9, "b": 1.9, "c": 0.58}, "compliances_at_0_K_per_TPa": {"S11 + S12": 3.5, "S13": -0.74, "S33": 21.7}, "mean_linear_expansion_by_temperature_1e-6_per_K": {"100 K": 4.1, "200 K": 6.4, "300 K": 7.4, "400 K": 7.8, "500 K": 8.0, "700 K": 8.1, "1000 K": 8.2, "1300 K": 8.3}, "mean_linear_expansion_from_300_to_1000_K_1e-6_per_K": 8.0, "fully_quasi_harmonic_expansion_at_300_K_1e-6_per_K": 7.7, "mean_gruneisen_parameter_at_300_K": 0.45, "mean_frequency_by_third_of_the_modes_cm-1": {"lowest": 159, "middle": 331, "highest": 396}, "gruneisen_parameter_by_third_of_the_modes": {"lowest": 0.7, "middle": 0.3, "highest": 0.3}, "part_of_mean_expansion_by_third_of_the_modes_1e-6_per_K": {"lowest": 4.3, "middle": 1.6, "highest": 1.4}, "thermal_pressure_at_300_K_MPa_per_K": 0.86, "zero_point_swelling_percent_of_volume": 0.41, "volume_at_300_K_Å3_per_atom": 18.22, "density_at_300_K_g_per_cm3": 4.86, "static_bulk_modulus_GPa": 40, "bulk_modulus_at_0_K_GPa": 39, "bulk_modulus_at_300_K_GPa": 37, "heat_capacity_at_constant_pressure_at_300_K_J_per_K_mol_atoms": 20.9, "specific_heat_at_300_K_J_per_g_K": 0.392, "calculated_wavevectors": [{"at": "Γ", "modes_as_cm-1_and_gruneisen_parameter": [[30, 6.4], [30, 6.4], [53, 8.4], [284, 0.2], [284, 0.2], [286, 0.31], [286, 0.31], [383, 0.21], [383, 0.21], [383, 0.2], [383, 0.2], [409, 0.14], [415, 0.39], [469, 0.16], [473, 0.27]]}, {"at": "q = (1/4, 0, 0)", "modes_as_cm-1_and_gruneisen_parameter": [[96, 1.4], [99, 1.2], [113, 0.2], [117, 0.7], [180, 0.3], [182, 0.44], [296, 0.2], [299, 0.32], [325, 0.23], [329, 0.39], [361, 0.25], [362, 0.3], [375, 0.24], [376, 0.26], [411, 0.2], [416, 0.37], [423, 0.24], [425, 0.3]]}, {"at": "M", "modes_as_cm-1_and_gruneisen_parameter": [[157, 0.1], [161, 0.4], [174, 0.22], [183, 0.63], [235, 0.16], [237, 0.26], [306, 0.21], [310, 0.34], [330, 0.28], [339, 0.56], [360, 0.31], [361, 0.32], [363, 0.27], [365, 0.32], [387, 0.31], [388, 0.37], [409, 0.33], [410, 0.35]]}, {"at": "q = (1/4, 1/4, 0)", "modes_as_cm-1_and_gruneisen_parameter": [[166, 0.3], [172, 0.61], [186, 0.23], [189, 0.42], [218, 0.14], [220, 0.3], [320, 0.26], [324, 0.41], [334, 0.23], [341, 0.5], [348, 0.27], [350, 0.33], [374, 0.28], [376, 0.34], [379, 0.31], [379, 0.35], [400, 0.27], [403, 0.38]]}]}, "measured": ["The measured bulk modulus is 53.4 GPa, with a fitted pressure derivative of 9.2, at room temperature, by x-ray diffraction under pressure, on a powder (Aksoy et al., Journal of Physics and Chemistry of Solids, 2006).", "The measured heat capacity is 21.2 J/(K·mol of atoms), at 298 K (quoted by the CRC Handbook of Chemistry and Physics, 2000).", "Measured: bulk modulus 53.4 GPa.", "Measured: density 5060 kg/m³ (hexagonal, 298 K).", "Measured: density 4.92 g/cm³ (molybdenite).", "Measured: density 5.06 g/cm³ (hexagonal, molybdenite, 288 K).", "Measured: heat capacity 15.19 cal/(mol K) (293 K).", "Measured: heat capacity 15.2 cal/(mol K) (298 K).", "Measured: heat capacity 63.6 J/(mol K) (molybdenite, C7, 298.15 K).", "Measured: linear thermal expansion coefficient 5.84 10⁻⁶/K (hexagonal, polycrystal, 300 to 810 K, pellet, 95% dense).", "Measured: linear thermal expansion coefficient 1.9 10⁻⁶/K (hexagonal, in the basal plane, 300 to 1000 K).", "Measured: linear thermal expansion coefficient 8.65 10⁻⁶/K (hexagonal, along c, 300 to 1000 K).", "Measured: volume 17.86 Å³/atom (diffraction).", "Measured: volume 17.73 Å³/atom (diffraction)."], "structure": {"cell": {"a": 3.173, "c": 12.435}, "sites": [["Mo", "2c", "1/3", "2/3", 0.25], ["S", "4f", "1/3", "2/3", 0.6249]], "relaxed_in": "r²SCAN+rVV10", "starting_structure": "a measured one from the Crystallography Open Database"}, "ground_state": {"method": "r²SCAN+rVV10", "program": "dft", "energy_above_hull_meV_per_atom": 0, "magnetic_order": "none"}, "notes_on_the_results": {"notes": ["As a check, a set that samples the zone more coarsely (the 3 distinct wavevectors of a superlattice 9.5 Å across, in supercells of up to 18 atoms) gives a mean coefficient of 7.1 × 10⁻⁶/K and a mean Grüneisen parameter of 0.44. Along an axis the two sets' coefficients differ by up to 0.6 × 10⁻⁶/K.", "In the coarser set of wavevectors, the Grüneisen parameters of the groups of modes differ by up to 0.04, and their mean frequencies by up to 1%.", "No mode at these wavevectors has a negative Grüneisen parameter.", "In DFT the crystal has no imaginary mode at the wavevectors that were calculated for these numbers, at the volume that it has at rest. It is stable throughout the zone in the learned potentials PET-OMAD and PET-MAD, on structures that the potentials relaxed and DFT didn't.", "A separate calculation of its harmonic spectrum, by frozen waves, found no imaginary mode at its own wavevectors.", "The remaining notes are on the crystal's structure and ground state.", "At its size, the gap in r²SCAN+rVV10 is typically 20 to 40% too narrow, by our tests, and can be under half the real one."]}, "run_times": {"this_property": ["The learned potential PET-OMAD, relaxation, and quasi-harmonic phonons in supercells (6-atom unit cell): 88 s on 4 vCPUs (AMD EPYC).", "The learned potential PET-MAD, relaxation, and quasi-harmonic phonons in supercells (6-atom unit cell): 1.7 min on 4 vCPUs (AMD EPYC).", "The learned potential PET-OMat, relaxation (6 atoms): 17 s on 4 vCPUs (AMD EPYC).", "r²SCAN+rVV10 single point, 28 runs (6 atoms): from 4 s (300 k-points) to 15 s (240 k-points) on 4 vCPUs (AMD EPYC), summing to 4.7 min.", "r²SCAN+rVV10 single point, 68 runs: from 7 s (12 atoms, 96 k-points) to 22 s (24 atoms, 60 k-points) on 16 vCPUs (AMD EPYC), summing to 15 min.", "Together these used 4.5 vCPU-hours."]}}